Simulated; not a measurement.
{"formula": "CaSe2O5", "space_group": "Pbcn", "property": "effective masses", "method": {"name": "r²SCAN without spin–orbit coupling or phonons, as the bare bands' conductivity masses, averaged over each edge's carriers at 300 K", "program": "The DFT code and BoltzTraP2 26.3.1", "known_error": "We have no test on bands as narrow as its holes', whose masses depend strongly on the functional, and whose real carriers often hop as small polarons, while in our tests the electrons' masses of 12 semiconductors were 8% off HSE06's."}, "notes": ["A carrier's mass is the harmonic mean over directions.", "The distance to the next band is the least at one k-point, among the states within 0.1 eV of the edge.", "The remaining notes are on the crystal's structure and ground state.", "The gap in r²SCAN is typically 20 to 30% too narrow, by our tests."], "caution": "The crystal's structure or ground state is in some doubt; see the notes after the results.", "values": {"electron_mass_mₑ": 1.3, "electron_masses_by_direction_mₑ": {"along c": 0.89, "along b": 1.7, "along a": 1.9}, "electron_density_of_states_mass_mₑ": 1.4, "effective_density_of_conduction_states_at_300_K_per_cm3": 4e+19, "conduction_bottom_at": "Γ", "distance_to_the_next_conduction_band_eV": 0.24, "hole_mass_mₑ": 3.7, "hole_masses_by_direction_mₑ": {"along c": 1.6, "along a": 6.3, "along b": 26}, "hole_density_of_states_mass_mₑ": 4.8, "effective_density_of_valence_states_at_300_K_per_cm3": 2.7e+20, "valence_top_at": "Γ", "distance_to_the_next_valence_band_eV": 0.0}, "structure": {"cell": {"a": 6.875, "b": 11.176, "c": 6.808}, "sites": [["Ca", "4c", 0, 0.0576, 0.25], ["Se", "8d", 0.1239, 0.3429, 0.0502], ["O", "4c", 0, 0.4242, 0.25], ["O", "8d", 0.1754, 0.0708, 0.5452], ["O", "8d", 0.1968, 0.2197, 0.1639]], "relaxed_in": "r²SCAN", "starting_structure": "a calculated one from the Alexandria database"}, "ground_state": {"method": "r²SCAN", "program": "dft", "energy_above_hull_meV_per_atom": 13, "magnetic_order": "none"}, "notes_on_the_results": {"notes": ["The remaining notes are on the crystal's structure and ground state.", "The crystal lies 13 meV per atom above another structure of this formula, a measured one (COD 2106897) in space group Pbca."]}, "run_times": {"this_property": ["r²SCAN single point with band energies, 6 runs (32 atoms, 18 k-points): from 13 s (bands at 27 k-points) to 53 s (bands at 320 k-points) on 16 vCPUs (AMD EPYC), summing to 3.2 min.", "BoltzTraP2, band interpolation and Boltzmann transport (32 atoms, 7 bands, 378 irreducible k-points): 6 s on 4 vCPUs (Intel Xeon).", "Together these used 52 vCPU-minutes."]}}